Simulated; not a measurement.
{"material": "NiB on Ge(110)", "family": "metallic compounds on silicon and germanium", "design": {"semiconductor": "Ge", "face": "(110)", "contact": "NiB"}, "name": "NiB on Ge(110)", "semiconductor": "Ge", "semiconductor_face": "(110)", "contact": "NiB", "contact_structure": "relaxed from COD 9008947", "contact_space_group": "Cmcm", "spin": "none, so any magnetic order is left out", "terminating_element": null, "segregated_element": null, "method": "Periodic cells of alternating semiconductor and contact, each with two interfaces and its own orientation of the contact, which takes the strain. The learned potential PET-MAD chose each cell's endings and arrangement. Our DFT code then relaxed all but the semiconductor's middle in r²SCAN (PAW, 480 eV). A barrier joins r²SCAN's Fermi level to the bulk's HSE06 band edges through the electrostatic potential in that middle, with spin–orbit coupling in the valence edge. It and the interface energy are means of the cell's two interfaces. The interface energy is against the bulk semiconductor and the strained contact, whose strain energy is the learned potential's, at the chemical potentials given, which are in the middle of any range that is left free, and against the pure element for any added atoms. That with no reservoir has each cell at the potentials that favour it least, of those that the two crystals allow. A relaxation has settled once its forces are under 0.12 eV/Å and the next step promises under 0.03 eV, or once they are under 0.35 eV/Å and two steps have gained under 0.03 eV.", "check_against_measurements": {"summary": "This method failed its comparison with measurements on such contacts. Against published barriers of 12 compound contacts on Si and Ge, half of them sputtered nitrides and most with one reading, it was 0.30 eV off (root mean square). The difference between two contacts was 0.36 eV off, which is worse than the 0.26 eV of predicting none, and had the right sign in only 7 of 18 pairs that differ by 0.2 eV or more. Three of the nitrides, including the worst miss, had an amorphous layer at the interface, which the calculation lacks, but it fails without them too. SiGe and interface energies are unchecked. So these values are this method's, and aren't known to be a real contact's.", "properties": {}}, "known_limit": "In the comparison with measurements, six of the seven contacts on Ge whose electron barriers were calculated under 0.35 eV measure 0.49 to 0.60 eV. So a low calculated electron barrier on Ge, or a high one for holes, is probably not a real contact's.", "notes": ["every interface is clean and at 0 K; the search lets the outer 3 to 4 Å of each crystal mix, which for a reactive metal can take up most or all of the contact, as that may be only 11 Å thick", "the search is short and can miss the lowest arrangement, and the barriers have no image lowering or band bending", "the k-mesh is shifted to leave out the zone's centre, so states at a band's very edge aren't sampled; a negative barrier means that the Fermi level lies in the band, and its size is rough", "VASP supplied the band edges' small steps from the k-mesh to the true extrema, and the spin–orbit shift"], "electron_barrier_eV": 0.5, "hole_barrier_eV": 0.16, "hse06_band_gap_eV": 0.65, "interface_energy_J_per_m2": 0.66, "interface_energy_with_no_reservoir_J_per_m2": 1.07, "values_are": "means over the cells", "cells_without_a_result": 0, "barrier_standard_error_eV": 0.07, "barrier_standard_error_is": "from the 0.14 eV by which such a contact's cells usually scatter", "chemical_potentials_against_the_elements_eV": {"Ge": 0.0, "Ni": -0.25, "B": -0.25}, "cells": [{"contact_face": "(010)", "contact_strains_percent": [1.6, -2.7], "area_angstrom2": 68.3, "formula": "B48Ge88Ni64", "electron_barrier_eV": 0.5, "hole_barrier_eV": 0.15, "interface_energy_J_per_m2": 0.64, "k_mesh": [6, 2, 1], "largest_force_eV_per_angstrom": 0.079, "relaxation_settled": true, "thickest_mixed_layer_angstrom": 0.0, "contact_atoms": 112, "contact_atoms_over_3.6_angstrom_from_the_semiconductors": 64, "structure_from_the_learned_potential": {"lattice_angstrom": [[0.0, 5.676, 0.0], [-12.04, 0.0, 0.0], [2.506, -0.014, 41.896]], "species": ["B", "B", "B", "B", "B", "B", "B", "B", "B", "B", "B", "B", "B", "B", "B", "B", "Ni", "Ni", "Ni", "Ni", "Ni", "Ni", "Ni", "Ni", "Ni", "Ni", "Ni", "Ni", "Ni", "Ni", "Ni", "Ni", "Ge", "Ge", "Ge", "Ge", "Ge", "Ge", "Ge", "Ge", "Ge", "Ge", "Ge", "Ge", "Ge", "Ge", "Ge", "Ge", "Ge", "Ge", "Ge", "Ge", "Ge", "Ge", "Ge", "Ge", "Ge", "Ge", "Ge", "Ge", "Ge", "Ge", "Ge", "Ge", "Ge", "Ge", "Ge", "Ge", "Ge", "Ge", "Ge", "Ge", "Ge", "Ge", "Ge", "Ge", "Ge", "Ge", "Ge", "Ge", "Ge", "Ge", "Ge", "Ge", "Ge", "Ge", "Ge", "Ge", "Ge", "Ge", "Ge", "Ge", "Ge", "Ge", "Ge", "Ge", "Ge", "Ge", "Ge", "Ge", "Ge", "Ge", "Ge", "Ge", "Ge", "Ge", "Ge", "Ge", "Ge", "Ge", "Ge", "Ge", "Ge", "Ge", "Ge", "Ge", "Ge", "Ge", "Ge", "Ge", "Ni", "Ni", "Ni", "Ni", "Ni", "Ni", "Ni", "Ni", "Ni", "Ni", "Ni", "Ni", "Ni", "Ni", "Ni", "Ni", "B", "B", "B", "B", "B", "B", "B", "B", "B", "B", "B", "B", "B", "B", "B", "B", "Ni", "Ni", "Ni", "Ni", "Ni", "Ni", "Ni", "Ni", "Ni", "Ni", "Ni", "Ni", "Ni", "Ni", "Ni", "Ni", "B", "B", "B", "B", "B", "B", "B", "B", "B", "B", "B", "B", "B", "B", "B", "B", "Ni", "Ni", "Ni", "Ni", "Ni", "Ni", "Ni", "Ni", "Ni", "Ni", "Ni", "Ni", "Ni", "Ni", "Ni", "Ni"], "cartesian_positions_angstrom": [[-7.024, 0.715, -18.8], [-1.004, 0.715, -18.801], [-1.004, 3.553, -18.797], [-7.024, 3.553, -18.796], [-10.033, 3.552, -18.782], [-4.014, 3.553, -18.782], [-10.034, 0.722, -18.781], [-4.014, 0.708, -18.781], [-8.526, 3.542, -17.773], [-2.507, 3.564, -17.774], [-5.519, 3.564, -17.773], [-11.539, 3.542, -17.774], [-2.509, 0.699, -17.771], [-8.529, 0.731, -17.771], [-5.516, 0.698, -17.77], [-11.536, 0.731, -17.771], [-1.05, 2.127, -17.287], [-7.07, 4.979, -17.286], [-0.954, 4.98, -17.287], [-6.972, 2.126, -17.286], [-4.01, 4.966, -17.247], [-10.031, 2.141, -17.246], [-10.032, 4.979, -17.22], [-4.013, 2.128, -17.22], [-8.441, 3.476, -15.718], [-5.598, 3.629, -15.718], [-11.621, 3.477, -15.72], [-2.423, 3.626, -15.719], [-2.44, 0.616, -15.699], [-11.602, 0.812, -15.7], [-8.462, 0.81, -15.701], [-5.581, 0.613, -15.7], [-4.012, 2.115, -14.7], [-10.032, 4.985, -14.701], [-10.03, 2.144, -14.461], [-4.008, 4.958, -14.459], [-6.902, 2.112, -14.4], [-0.883, 4.988, -14.398], [-7.139, 4.989, -14.396], [-1.118, 2.114, -14.398], [-10.031, 3.003, -12.112], [-4.011, 4.092, -12.114], [-6.106, 2.732, -12.028], [-0.088, 4.362, -12.028], [-1.917, 2.732, -12.028], [-7.935, 4.362, -12.029], [-10.032, 1.501, -10.109], [-4.012, 5.589, -10.108], [-6.0, 1.36, -10.019], [-2.025, 1.36, -10.019], [-12.02, 0.055, -10.017], [-8.044, 0.055, -10.018], [-10.033, 2.835, -8.039], [-2.014, 2.833, -8.039], [-6.012, 2.833, -8.039], [0.007, 4.259, -8.036], [-4.013, 4.259, -8.038], [-8.032, 4.26, -8.037], [-2.007, 1.419, -6.02], [-10.033, 1.419, -6.02], [-6.02, 1.419, -6.02], [0.0, 0.0, -6.02], [-8.027, 0.0, -6.02], [-4.013, 0.0, -6.02], [0.0, 4.257, -4.013], [-8.027, 4.257, -4.013], [-4.013, 4.257, -4.013], [-10.033, 2.838, -4.013], [-6.02, 2.838, -4.013], [-2.007, 2.838, -4.013], [-10.033, 1.419, -2.007], [-6.02, 1.419, -2.007], [-2.007, 1.419, -2.007], [-8.027, 0.0, -2.007], [-4.013, 0.0, -2.007], [0.0, 0.0, -2.007], [-8.027, 4.257, 0.0], [-4.013, 4.257, 0.0], [0.0, 4.257, 0.0], [-6.02, 2.838, 0.0], [-2.007, 2.838, 0.0], [-10.033, 2.838, 0.0], [-6.02, 1.419, 2.007], [-2.007, 1.419, 2.007], [-10.033, 1.419, 2.007], [-4.013, 0.0, 2.007], [0.0, 0.0, 2.007], [-8.027, 0.0, 2.007], [-4.013, 4.257, 4.013], [0.0, 4.257, 4.013], [-8.027, 4.257, 4.013], [-2.007, 2.838, 4.013], [-10.033, 2.838, 4.013], [-6.02, 2.838, 4.013], [-2.007, 1.419, 6.02], [-10.033, 1.419, 6.02], [-6.02, 1.419, 6.02], [0.0, 0.0, 6.02], [-8.027, 0.0, 6.02], [-4.013, 0.0, 6.02], [-4.036, 4.199, 7.997], [-8.011, 4.199, 7.997], [-10.055, 2.893, 7.997], [-1.991, 2.894, 7.998], [-0.002, 4.34, 8.088], [-6.023, 2.751, 8.09], [-3.924, 5.57, 10.005], [-9.945, 1.519, 10.005], [-2.094, 1.519, 10.006], [-8.117, 5.568, 10.007], [0.001, 0.164, 10.095], [-6.021, 1.247, 10.094], [-3.13, 4.944, 12.368], [-2.894, 2.147, 12.368], [-8.912, 4.942, 12.37], [-9.151, 2.146, 12.368], [-6.022, 2.11, 12.439], [-0.003, 4.982, 12.441], [-6.023, 4.944, 12.671], [-0.002, 2.139, 12.671], [-10.474, 3.642, 13.673], [-1.572, 3.642, 13.673], [-4.451, 3.447, 13.674], [-7.594, 3.446, 13.674], [-4.431, 0.78, 13.693], [-1.598, 0.635, 13.695], [-7.615, 0.781, 13.694], [-10.447, 0.633, 13.695], [-0.004, 2.131, 15.196], [-6.025, 4.958, 15.196], [-6.024, 2.118, 15.221], [-0.004, 4.972, 15.221], [-9.082, 2.135, 15.264], [-3.062, 4.954, 15.263], [-2.967, 2.134, 15.264], [-8.986, 4.954, 15.265], [-4.522, 3.528, 15.745], [-1.508, 3.56, 15.745], [-10.542, 3.56, 15.744], [-7.528, 3.527, 15.745], [-10.538, 0.696, 15.747], [-1.512, 0.695, 15.747], [-7.531, 0.717, 15.748], [-4.518, 0.716, 15.747], [-0.004, 3.551, 16.755], [-6.024, 3.535, 16.756], [-6.024, 0.706, 16.757], [-0.004, 0.705, 16.757], [-3.014, 0.705, 16.772], [-9.034, 0.706, 16.772], [-9.034, 3.543, 16.777], [-3.014, 3.543, 16.776], [-4.519, 2.123, 17.342], [-1.494, 2.126, 17.342], [-10.551, 2.127, 17.342], [-7.526, 2.123, 17.342], [-4.531, 4.96, 17.342], [-1.506, 4.964, 17.342], [-10.539, 4.964, 17.342], [-7.513, 4.96, 17.342], [-3.013, 3.542, 18.864], [-0.004, 3.545, 18.862], [-9.033, 3.543, 18.865], [-6.024, 3.54, 18.863], [-3.013, 0.704, 18.865], [-0.004, 0.704, 18.863], [-9.033, 0.704, 18.865], [-6.024, 0.705, 18.863], [-4.518, 2.122, 19.438], [-1.508, 2.122, 19.436], [-10.54, 2.123, 19.436], [-7.529, 2.122, 19.438], [-4.52, 4.959, 19.436], [-1.509, 4.96, 19.438], [-10.538, 4.961, 19.438], [-7.528, 4.96, 19.436], [-3.012, 2.121, 20.435], [-0.004, 2.122, 20.435], [-9.034, 2.122, 20.434], [-6.023, 2.122, 20.433], [-3.014, 4.959, 20.434], [-0.003, 4.96, 20.433], [-9.032, 4.96, 20.435], [-6.024, 4.96, 20.435], [-4.516, 0.703, 21.006], [-1.506, 0.701, 21.008], [-10.536, 0.704, 21.006], [-7.525, 0.706, 21.008], [-4.516, 3.541, 21.006], [-1.506, 3.542, 21.008], [-10.536, 3.542, 21.006], [-7.526, 3.541, 21.008], [-2.998, 2.119, 22.529], [-0.016, 2.12, 22.53], [-9.03, 2.123, 22.528], [-6.023, 2.122, 22.529], [-3.011, 4.958, 22.528], [-0.003, 4.958, 22.528], [-9.018, 4.961, 22.529], [-6.036, 4.961, 22.53]]}, "structure_relaxed_in_r2scan": {"lattice_angstrom": [[0.0, 5.676, 0.0], [-12.04, 0.0, 0.0], [2.505, -0.009, 41.906]], "species": ["B", "B", "B", "B", "B", "B", "B", "B", "B", "B", "B", "B", "B", "B", "B", "B", "Ni", "Ni", "Ni", "Ni", "Ni", "Ni", "Ni", "Ni", "Ni", "Ni", "Ni", "Ni", "Ni", "Ni", "Ni", "Ni", "Ge", "Ge", "Ge", "Ge", "Ge", "Ge", "Ge", "Ge", "Ge", "Ge", "Ge", "Ge", "Ge", "Ge", "Ge", "Ge", "Ge", "Ge", "Ge", "Ge", "Ge", "Ge", "Ge", "Ge", "Ge", "Ge", "Ge", "Ge", "Ge", "Ge", "Ge", "Ge", "Ge", "Ge", "Ge", "Ge", "Ge", "Ge", "Ge", "Ge", "Ge", "Ge", "Ge", "Ge", "Ge", "Ge", "Ge", "Ge", "Ge", "Ge", "Ge", "Ge", "Ge", "Ge", "Ge", "Ge", "Ge", "Ge", "Ge", "Ge", "Ge", "Ge", "Ge", "Ge", "Ge", "Ge", "Ge", "Ge", "Ge", "Ge", "Ge", "Ge", "Ge", "Ge", "Ge", "Ge", "Ge", "Ge", "Ge", "Ge", "Ge", "Ge", "Ge", "Ge", "Ge", "Ge", "Ge", "Ge", "Ni", "Ni", "Ni", "Ni", "Ni", "Ni", "Ni", "Ni", "Ni", "Ni", "Ni", "Ni", "Ni", "Ni", "Ni", "Ni", "B", "B", "B", "B", "B", "B", "B", "B", "B", "B", "B", "B", "B", "B", "B", "B", "Ni", "Ni", "Ni", "Ni", "Ni", "Ni", "Ni", "Ni", "Ni", "Ni", "Ni", "Ni", "Ni", "Ni", "Ni", "Ni", "B", "B", "B", "B", "B", "B", "B", "B", "B", "B", "B", "B", "B", "B", "B", "B", "Ni", "Ni", "Ni", "Ni", "Ni", "Ni", "Ni", "Ni", "Ni", "Ni", "Ni", "Ni", "Ni", "Ni", "Ni", "Ni"], "cartesian_positions_angstrom": [[-7.021, 0.712, -18.782], [-1.001, 0.715, -18.782], [-1.002, 3.55, -18.772], [-7.022, 3.552, -18.772], [-10.031, 3.543, -18.766], [-4.011, 3.559, -18.767], [-10.031, 0.728, -18.766], [-4.011, 0.698, -18.766], [-8.518, 3.536, -17.76], [-2.498, 3.566, -17.76], [-5.525, 3.567, -17.761], [-11.545, 3.535, -17.761], [-2.504, 0.69, -17.756], [-8.524, 0.737, -17.756], [-5.518, 0.688, -17.757], [-11.538, 0.738, -17.757], [-1.049, 2.116, -17.271], [-7.069, 4.986, -17.271], [-0.954, 4.987, -17.275], [-6.974, 2.115, -17.275], [-4.012, 4.961, -17.227], [-10.032, 2.14, -17.226], [-10.031, 4.976, -17.243], [-4.011, 2.126, -17.243], [-8.413, 3.448, -15.701], [-5.629, 3.652, -15.702], [-11.649, 3.45, -15.702], [-2.393, 3.654, -15.702], [-2.434, 0.574, -15.66], [-11.61, 0.851, -15.659], [-8.452, 0.851, -15.66], [-5.588, 0.574, -15.659], [-4.01, 2.136, -14.836], [-10.03, 4.966, -14.835], [-10.031, 2.163, -14.442], [-4.011, 4.937, -14.441], [-6.857, 2.106, -14.357], [-0.838, 4.994, -14.356], [-7.182, 4.994, -14.358], [-1.163, 2.107, -14.359], [-10.032, 3.03, -12.1], [-4.012, 4.068, -12.099], [-6.127, 2.725, -11.999], [-0.105, 4.374, -11.998], [-1.896, 2.726, -12.0], [-7.918, 4.374, -12.0], [-10.032, 1.519, -10.09], [-4.012, 5.579, -10.09], [-5.996, 1.355, -10.001], [-2.029, 1.355, -10.002], [-12.016, 0.068, -10.0], [-8.049, 0.067, -10.001], [-10.033, 2.846, -8.029], [-2.015, 2.837, -8.032], [-6.011, 2.838, -8.032], [0.009, 4.259, -8.033], [-4.013, 4.25, -8.03], [-8.035, 4.259, -8.033], [-2.007, 1.419, -6.02], [-10.033, 1.419, -6.02], [-6.02, 1.419, -6.02], [0.0, 0.0, -6.02], [-8.027, 0.0, -6.02], [-4.013, 0.0, -6.02], [0.0, 4.257, -4.013], [-8.027, 4.257, -4.013], [-4.013, 4.257, -4.013], [-10.033, 2.838, -4.013], [-6.02, 2.838, -4.013], [-2.007, 2.838, -4.013], [-10.033, 1.419, -2.007], [-6.02, 1.419, -2.007], [-2.007, 1.419, -2.007], [-8.027, 0.0, -2.007], [-4.013, 0.0, -2.007], [0.0, 0.0, -2.007], [-8.027, 4.257, 0.0], [-4.013, 4.257, 0.0], [0.0, 4.257, 0.0], [-6.02, 2.838, 0.0], [-2.007, 2.838, 0.0], [-10.033, 2.838, 0.0], [-6.02, 1.419, 2.007], [-2.007, 1.419, 2.007], [-10.033, 1.419, 2.007], [-4.013, 0.0, 2.007], [0.0, 0.0, 2.007], [-8.027, 0.0, 2.007], [-4.013, 4.257, 4.013], [0.0, 4.257, 4.013], [-8.027, 4.257, 4.013], [-2.007, 2.838, 4.013], [-10.033, 2.838, 4.013], [-6.02, 2.838, 4.013], [-2.007, 1.419, 6.02], [-10.033, 1.419, 6.02], [-6.02, 1.419, 6.02], [0.0, 0.0, 6.02], [-8.027, 0.0, 6.02], [-4.013, 0.0, 6.02], [-4.036, 4.191, 7.986], [-8.005, 4.191, 7.986], [-10.056, 2.901, 7.986], [-1.986, 2.901, 7.987], [-0.001, 4.348, 8.077], [-6.021, 2.744, 8.078], [-3.908, 5.56, 9.981], [-9.928, 1.53, 9.981], [-2.115, 1.53, 9.982], [-8.135, 5.559, 9.982], [-0.001, 0.187, 10.079], [-6.021, 1.227, 10.08], [-3.174, 4.935, 12.335], [-2.85, 2.15, 12.337], [-8.871, 4.936, 12.337], [-9.195, 2.151, 12.336], [-6.021, 2.091, 12.42], [-0.001, 4.995, 12.419], [-6.022, 4.968, 12.813], [-0.002, 2.119, 12.813], [-10.467, 3.68, 13.638], [-1.577, 3.681, 13.638], [-4.447, 3.405, 13.637], [-7.597, 3.404, 13.638], [-4.402, 0.806, 13.679], [-1.622, 0.602, 13.679], [-7.642, 0.808, 13.678], [-10.422, 0.604, 13.679], [-0.002, 2.128, 15.22], [-6.022, 4.956, 15.219], [-6.021, 2.114, 15.203], [-0.001, 4.971, 15.203], [-9.08, 2.141, 15.251], [-3.06, 4.944, 15.251], [-2.964, 2.141, 15.247], [-8.984, 4.944, 15.247], [-4.515, 3.517, 15.733], [-1.509, 3.566, 15.733], [-10.535, 3.568, 15.733], [-7.529, 3.519, 15.733], [-10.528, 0.689, 15.737], [-1.516, 0.69, 15.736], [-7.536, 0.719, 15.736], [-4.508, 0.72, 15.737], [-0.002, 3.557, 16.742], [-6.022, 3.528, 16.741], [-6.022, 0.712, 16.743], [-0.003, 0.697, 16.743], [-3.012, 0.706, 16.747], [-9.032, 0.703, 16.747], [-9.032, 3.544, 16.758], [-3.012, 3.541, 16.758], [-4.526, 2.121, 17.351], [-1.502, 2.125, 17.342], [-10.541, 2.126, 17.34], [-7.521, 2.121, 17.351], [-4.521, 4.959, 17.34], [-1.502, 4.963, 17.351], [-10.545, 4.963, 17.351], [-7.522, 4.959, 17.342], [-3.013, 3.541, 18.859], [-0.002, 3.543, 18.856], [-9.033, 3.543, 18.859], [-6.022, 3.542, 18.856], [-3.014, 0.705, 18.859], [-0.002, 0.706, 18.856], [-9.033, 0.703, 18.859], [-6.022, 0.703, 18.856], [-4.516, 2.123, 19.446], [-1.506, 2.122, 19.442], [-10.539, 2.124, 19.439], [-7.526, 2.122, 19.443], [-4.519, 4.96, 19.44], [-1.506, 4.962, 19.443], [-10.536, 4.961, 19.446], [-7.526, 4.961, 19.442], [-3.009, 2.122, 20.442], [-0.002, 2.124, 20.44], [-9.032, 2.123, 20.435], [-6.022, 2.124, 20.438], [-3.012, 4.961, 20.435], [-0.002, 4.96, 20.438], [-9.029, 4.962, 20.442], [-6.022, 4.96, 20.44], [-4.515, 0.703, 21.022], [-1.506, 0.704, 21.025], [-10.535, 0.705, 21.022], [-7.526, 0.704, 21.025], [-4.515, 3.543, 21.022], [-1.507, 3.54, 21.025], [-10.535, 3.541, 21.022], [-7.527, 3.543, 21.026], [-3.007, 2.121, 22.542], [-0.007, 2.121, 22.54], [-9.023, 2.125, 22.53], [-6.027, 2.125, 22.53], [-3.003, 4.959, 22.53], [-0.007, 4.959, 22.53], [-9.027, 4.963, 22.542], [-6.027, 4.962, 22.54]]}}, {"contact_face": "(110)", "contact_strains_percent": [2.0, -4.2], "area_angstrom2": 68.3, "formula": "B48Ge79Ni63", "electron_barrier_eV": 0.5, "hole_barrier_eV": 0.15, "interface_energy_J_per_m2": 0.64, "k_mesh": [4, 4, 1], "largest_force_eV_per_angstrom": 0.091, "relaxation_settled": true, "thickest_mixed_layer_angstrom": 0.8, "contact_atoms": 111, "contact_atoms_over_3.6_angstrom_from_the_semiconductors": 71, "structure_from_the_learned_potential": {"lattice_angstrom": [[4.013, 5.676, 0.0], [-8.027, 5.676, 0.0], [-1.12, 0.586, 39.446]], "species": ["Ni", "Ni", "Ni", "Ni", "Ni", "Ni", "B", "B", "B", "B", "B", "B", "B", "B", "B", "B", "B", "B", "Ni", "Ni", "Ni", "Ni", "Ni", "Ni", "Ni", "Ni", "Ni", "Ni", "Ni", "Ni", "Ge", "Ge", "Ni", "Ge", "Ge", "Ge", "Ge", "Ni", "Ge", "Ge", "Ge", "Ge", "Ge", "Ge", "Ge", "Ge", "Ge", "Ge", "Ge", "Ge", "Ge", "Ge", "Ge", "Ge", "Ge", "Ge", "Ge", "Ge", "Ge", "Ge", "Ge", "Ge", "Ge", "Ge", "Ge", "Ge", "Ge", "Ge", "Ge", "Ge", "Ge", "Ge", "Ge", "Ge", "Ge", "Ge", "Ge", "Ge", "Ge", "Ge", "Ge", "Ge", "Ge", "Ge", "Ge", "Ge", "Ge", "Ge", "Ge", "Ge", "Ge", "Ge", "Ge", "Ge", "Ge", "Ge", "Ge", "Ge", "Ge", "Ge", "Ge", "Ge", "Ge", "Ge", "Ge", "Ge", "Ni", "Ge", "Ge", "Ge", "Ge", "Ge", "Ni", "Ni", "Ni", "Ni", "Ni", "Ni", "Ni", "Ni", "Ni", "Ni", "Ni", "Ni", "B", "B", "B", "B", "B", "B", "B", "B", "B", "B", "B", "B", "Ni", "Ni", "Ni", "Ni", "Ni", "Ni", "Ni", "Ni", "Ni", "Ni", "Ni", "Ni", "B", "B", "B", "B", "B", "B", "B", "B", "B", "B", "B", "B", "Ni", "Ni", "Ni", "Ni", "Ni", "Ni", "Ni", "Ni", "Ni", "Ni", "Ni", "Ni", "B", "B", "B", "B", "B", "B", "B", "B", "B", "B", "B", "B", "Ni", "Ni", "Ni", "Ni", "Ni", "Ni"], "cartesian_positions_angstrom": [[-3.696, 10.953, -16.592], [1.641, 4.329, -16.591], [-1.026, 3.394, -16.567], [-5.037, 6.222, -16.569], [0.277, 8.114, -16.534], [-2.336, 7.168, -16.532], [-0.38, 1.538, -15.806], [-5.71, 8.147, -15.8], [-3.044, 9.11, -15.77], [-4.392, 4.376, -15.737], [0.932, 6.27, -15.724], [-1.704, 5.328, -15.691], [2.624, 5.791, -15.414], [-4.021, 7.681, -15.374], [-6.728, 6.732, -15.386], [-2.727, 3.896, -15.328], [-0.042, 4.835, -15.329], [-1.386, 8.624, -15.311], [-2.062, 2.03, -14.726], [-4.739, 9.594, -14.732], [0.653, 2.951, -14.717], [-3.369, 5.825, -14.659], [-6.078, 4.883, -14.678], [-0.723, 6.761, -14.534], [-0.078, 0.57, -13.99], [-5.345, 7.221, -13.969], [1.354, 5.262, -13.93], [-1.376, 4.293, -13.878], [-2.777, 8.272, -13.852], [-4.086, 3.507, -13.838], [-4.536, 5.487, -12.582], [-0.846, 2.365, -12.569], [0.976, 7.351, -12.448], [2.097, 3.38, -12.513], [-3.553, 10.156, -12.45], [-1.25, 7.933, -12.163], [-0.121, 5.194, -12.144], [-6.83, 6.941, -12.03], [1.88, 7.066, -10.235], [-0.017, 0.036, -10.167], [-4.015, 5.748, -10.105], [-5.987, 7.168, -9.923], [-1.989, 7.124, -9.946], [-0.062, 5.637, -9.772], [-2.037, 2.747, -8.12], [-3.978, 4.274, -8.084], [-3.982, 10.004, -8.083], [-1.997, 8.579, -7.997], [2.041, 2.902, -7.97], [-0.042, 4.135, -7.914], [-2.007, 7.095, -6.02], [-6.02, 7.095, -6.02], [2.007, 7.095, -6.02], [-4.013, 5.676, -6.02], [-8.027, 5.676, -6.02], [0.0, 5.676, -6.02], [-4.013, 4.257, -4.013], [-4.013, 9.932, -4.013], [0.0, 4.257, -4.013], [-2.007, 8.514, -4.013], [-6.02, 8.514, -4.013], [-2.007, 2.838, -4.013], [-2.007, 7.095, -2.007], [-6.02, 7.095, -2.007], [2.007, 7.095, -2.007], [-4.013, 5.676, -2.007], [-8.027, 5.676, -2.007], [0.0, 5.676, -2.007], [-4.013, 4.257, 0.0], [-4.013, 9.932, 0.0], [0.0, 4.257, 0.0], [-2.007, 8.514, 0.0], [-6.02, 8.514, 0.0], [-2.007, 2.838, 0.0], [-2.007, 7.095, 2.007], [-6.02, 7.095, 2.007], [2.007, 7.095, 2.007], [-4.013, 5.676, 2.007], [-8.027, 5.676, 2.007], [0.0, 5.676, 2.007], [-4.013, 4.257, 4.013], [-4.013, 9.932, 4.013], [0.0, 4.257, 4.013], [-2.007, 8.514, 4.013], [-6.02, 8.514, 4.013], [-2.007, 2.838, 4.013], [-2.007, 7.095, 6.02], [-6.02, 7.095, 6.02], [2.007, 7.095, 6.02], [-4.013, 5.676, 6.02], [-8.027, 5.676, 6.02], [0.0, 5.676, 6.02], [-4.048, 9.888, 7.973], [-1.98, 2.873, 7.995], [-2.024, 8.526, 8.024], [-4.003, 4.236, 8.028], [1.972, 2.81, 8.069], [0.015, 4.31, 8.1], [-4.044, 11.342, 9.917], [-1.98, 1.456, 9.974], [-1.95, 7.164, 10.056], [-4.008, 5.644, 10.026], [-6.025, 7.055, 10.115], [0.034, 5.728, 10.173], [-4.202, 10.047, 12.005], [-1.816, 2.811, 12.032], [-3.011, 6.308, 12.034], [-2.124, 8.61, 12.323], [-3.958, 4.178, 12.513], [-5.106, 7.686, 12.5], [-0.724, 5.197, 12.546], [0.333, 1.285, 12.748], [-0.395, 3.193, 13.952], [2.397, 4.038, 13.932], [-7.093, 5.046, 14.0], [-1.675, 6.936, 13.982], [-3.031, 2.305, 14.001], [-4.404, 5.999, 14.033], [0.327, 5.505, 14.705], [-5.06, 3.62, 14.742], [-6.386, 7.397, 14.743], [-1.023, 0.806, 14.801], [-3.667, 8.339, 14.804], [-2.385, 4.601, 14.807], [0.988, 3.668, 15.371], [-0.364, 7.432, 15.41], [-4.396, 10.275, 15.438], [-1.715, 2.725, 15.447], [-5.735, 5.526, 15.445], [-3.037, 6.495, 15.445], [1.296, 6.949, 15.787], [-5.38, 8.841, 15.812], [-0.028, 2.258, 15.827], [-2.71, 9.79, 15.846], [-1.355, 6.012, 15.834], [-4.059, 5.058, 15.85], [1.945, 5.107, 16.624], [-3.402, 3.208, 16.642], [-4.734, 6.992, 16.642], [-0.702, 4.166, 16.639], [-7.4, 6.058, 16.653], [-2.037, 7.946, 16.658], [1.299, 2.755, 17.393], [-2.722, 5.589, 17.413], [-1.39, 1.808, 17.401], [-4.068, 9.372, 17.411], [-5.4, 4.641, 17.424], [-0.046, 6.532, 17.401], [-6.085, 6.585, 18.202], [-2.074, 3.744, 18.191], [3.274, 5.637, 18.192], [-3.409, 7.528, 18.2], [-0.733, 8.473, 18.207], [0.602, 4.69, 18.194], [-4.422, 6.143, 18.593], [-0.412, 3.301, 18.582], [-7.103, 5.196, 18.592], [-1.748, 7.084, 18.594], [-3.087, 2.356, 18.586], [2.263, 4.251, 18.58], [-3.771, 4.307, 19.368], [0.239, 1.468, 19.355], [-2.435, 9.035, 19.371], [-1.102, 5.249, 19.363], [1.573, 6.197, 19.355], [-5.109, 8.089, 19.361], [0.913, 3.827, 20.147], [-3.1, 6.666, 20.168], [-1.771, 2.882, 20.153], [-4.438, 10.449, 20.154], [-5.771, 5.721, 20.162], [-0.43, 7.613, 20.16], [-6.46, 7.662, 20.926], [-2.46, 4.831, 20.94], [-1.121, 1.045, 20.92], [-3.785, 8.608, 20.94], [-5.128, 3.886, 20.946], [0.214, 5.775, 20.925], [-4.797, 7.223, 21.331], [-0.799, 4.389, 21.317], [-7.478, 6.279, 21.312], [-2.126, 8.167, 21.333], [-3.476, 3.445, 21.335], [1.878, 5.336, 21.31], [-4.148, 5.385, 22.138], [-0.138, 2.545, 22.087], [-2.811, 10.111, 22.114], [-1.482, 6.328, 22.13], [1.176, 7.277, 22.106], [-5.479, 9.164, 22.096]]}, "structure_relaxed_in_r2scan": {"lattice_angstrom": [[4.013, 5.676, 0.0], [-8.027, 5.676, 0.0], [-1.118, 0.553, 39.46]], "species": ["Ni", "Ni", "Ni", "Ni", "Ni", "Ni", "B", "B", "B", "B", "B", "B", "B", "B", "B", "B", "B", "B", "Ni", "Ni", "Ni", "Ni", "Ni", "Ni", "Ni", "Ni", "Ni", "Ni", "Ni", "Ni", "Ge", "Ge", "Ni", "Ge", "Ge", "Ge", "Ge", "Ni", "Ge", "Ge", "Ge", "Ge", "Ge", "Ge", "Ge", "Ge", "Ge", "Ge", "Ge", "Ge", "Ge", "Ge", "Ge", "Ge", "Ge", "Ge", "Ge", "Ge", "Ge", "Ge", "Ge", "Ge", "Ge", "Ge", "Ge", "Ge", "Ge", "Ge", "Ge", "Ge", "Ge", "Ge", "Ge", "Ge", "Ge", "Ge", "Ge", "Ge", "Ge", "Ge", "Ge", "Ge", "Ge", "Ge", "Ge", "Ge", "Ge", "Ge", "Ge", "Ge", "Ge", "Ge", "Ge", "Ge", "Ge", "Ge", "Ge", "Ge", "Ge", "Ge", "Ge", "Ge", "Ge", "Ge", "Ge", "Ge", "Ni", "Ge", "Ge", "Ge", "Ge", "Ge", "Ni", "Ni", "Ni", "Ni", "Ni", "Ni", "Ni", "Ni", "Ni", "Ni", "Ni", "Ni", "B", "B", "B", "B", "B", "B", "B", "B", "B", "B", "B", "B", "Ni", "Ni", "Ni", "Ni", "Ni", "Ni", "Ni", "Ni", "Ni", "Ni", "Ni", "Ni", "B", "B", "B", "B", "B", "B", "B", "B", "B", "B", "B", "B", "Ni", "Ni", "Ni", "Ni", "Ni", "Ni", "Ni", "Ni", "Ni", "Ni", "Ni", "Ni", "B", "B", "B", "B", "B", "B", "B", "B", "B", "B", "B", "B", "Ni", "Ni", "Ni", "Ni", "Ni", "Ni"], "cartesian_positions_angstrom": [[-3.702, 10.952, -16.579], [1.644, 4.324, -16.58], [-1.027, 3.387, -16.558], [-5.035, 6.22, -16.556], [0.275, 8.104, -16.525], [-2.337, 7.158, -16.526], [-0.379, 1.539, -15.802], [-5.699, 8.14, -15.796], [-3.042, 9.109, -15.768], [-4.389, 4.382, -15.733], [0.931, 6.268, -15.723], [-1.703, 5.326, -15.696], [2.623, 5.798, -15.404], [-4.015, 7.69, -15.358], [-6.728, 6.742, -15.398], [-2.728, 3.901, -15.327], [-0.038, 4.838, -15.347], [-1.39, 8.632, -15.316], [-2.066, 2.032, -14.721], [-4.736, 9.585, -14.726], [0.668, 2.955, -14.706], [-3.368, 5.826, -14.638], [-6.079, 4.882, -14.675], [-0.735, 6.748, -14.5], [-0.07, 0.586, -13.989], [-5.351, 7.203, -13.965], [1.357, 5.271, -13.916], [-1.36, 4.295, -13.891], [-2.769, 8.274, -13.841], [-4.088, 3.501, -13.852], [-4.554, 5.459, -12.551], [-0.827, 2.362, -12.564], [0.982, 7.355, -12.428], [2.085, 3.389, -12.513], [-3.562, 10.179, -12.462], [-1.248, 7.927, -12.156], [-0.136, 5.214, -12.134], [-6.805, 6.91, -12.002], [1.896, 7.072, -10.225], [-0.046, -0.004, -10.145], [-4.023, 5.759, -10.084], [-6.023, 7.128, -9.873], [-1.981, 7.127, -9.932], [-0.046, 5.65, -9.752], [-2.039, 2.738, -8.103], [-3.968, 4.27, -8.072], [-3.98, 9.982, -8.062], [-1.991, 8.579, -7.983], [2.023, 2.904, -7.962], [-0.053, 4.138, -7.902], [-2.007, 7.095, -6.02], [-6.02, 7.095, -6.02], [2.007, 7.095, -6.02], [-4.013, 5.676, -6.02], [-8.027, 5.676, -6.02], [0.0, 5.676, -6.02], [-4.013, 4.257, -4.013], [-4.013, 9.932, -4.013], [0.0, 4.257, -4.013], [-2.007, 8.514, -4.013], [-6.02, 8.514, -4.013], [-2.007, 2.838, -4.013], [-2.007, 7.095, -2.007], [-6.02, 7.095, -2.007], [2.007, 7.095, -2.007], [-4.013, 5.676, -2.007], [-8.027, 5.676, -2.007], [0.0, 5.676, -2.007], [-4.013, 4.257, 0.0], [-4.013, 9.932, 0.0], [0.0, 4.257, 0.0], [-2.007, 8.514, 0.0], [-6.02, 8.514, 0.0], [-2.007, 2.838, 0.0], [-2.007, 7.095, 2.007], [-6.02, 7.095, 2.007], [2.007, 7.095, 2.007], [-4.013, 5.676, 2.007], [-8.027, 5.676, 2.007], [0.0, 5.676, 2.007], [-4.013, 4.257, 4.013], [-4.013, 9.932, 4.013], [0.0, 4.257, 4.013], [-2.007, 8.514, 4.013], [-6.02, 8.514, 4.013], [-2.007, 2.838, 4.013], [-2.007, 7.095, 6.02], [-6.02, 7.095, 6.02], [2.007, 7.095, 6.02], [-4.013, 5.676, 6.02], [-8.027, 5.676, 6.02], [0.0, 5.676, 6.02], [-4.044, 9.929, 7.999], [-1.958, 2.873, 7.988], [-2.03, 8.558, 7.981], [-3.985, 4.216, 7.992], [1.985, 2.835, 8.06], [0.03, 4.323, 8.103], [-4.036, 11.365, 9.986], [-1.944, 1.518, 9.999], [-1.945, 7.159, 9.968], [-3.955, 5.694, 9.909], [-5.977, 7.037, 10.066], [0.069, 5.794, 10.144], [-4.165, 9.946, 12.011], [-1.857, 3.026, 11.995], [-2.983, 6.078, 11.988], [-2.139, 8.482, 12.147], [-4.098, 4.101, 12.596], [-5.153, 7.637, 12.44], [-0.612, 5.218, 12.5], [0.284, 1.285, 12.746], [-0.4, 3.194, 13.941], [2.368, 4.052, 13.919], [-7.102, 5.081, 14.016], [-1.69, 6.94, 13.935], [-3.047, 2.287, 13.968], [-4.422, 6.02, 14.015], [0.322, 5.513, 14.685], [-5.052, 3.634, 14.794], [-6.384, 7.42, 14.722], [-1.043, 0.807, 14.771], [-3.687, 8.353, 14.783], [-2.408, 4.596, 14.789], [0.982, 3.67, 15.37], [-0.372, 7.426, 15.4], [-4.406, 10.276, 15.432], [-1.72, 2.721, 15.429], [-5.737, 5.53, 15.443], [-3.033, 6.498, 15.434], [1.283, 6.963, 15.786], [-5.387, 8.856, 15.815], [-0.036, 2.26, 15.818], [-2.727, 9.792, 15.838], [-1.363, 6.02, 15.811], [-4.058, 5.076, 15.853], [1.936, 5.122, 16.615], [-3.394, 3.224, 16.651], [-4.733, 7.003, 16.618], [-0.718, 4.18, 16.62], [-7.41, 6.072, 16.626], [-2.051, 7.956, 16.637], [1.294, 2.743, 17.389], [-2.723, 5.586, 17.42], [-1.392, 1.795, 17.393], [-4.069, 9.365, 17.415], [-5.406, 4.635, 17.419], [-0.058, 6.524, 17.399], [-6.088, 6.584, 18.203], [-2.074, 3.74, 18.196], [3.271, 5.636, 18.186], [-3.417, 7.527, 18.196], [-0.738, 8.47, 18.208], [0.599, 4.685, 18.192], [-4.431, 6.149, 18.588], [-0.416, 3.306, 18.58], [-7.107, 5.204, 18.586], [-1.757, 7.095, 18.588], [-3.09, 2.365, 18.588], [2.256, 4.259, 18.578], [-3.786, 4.307, 19.368], [0.231, 1.474, 19.356], [-2.445, 9.038, 19.37], [-1.107, 5.254, 19.364], [1.564, 6.203, 19.354], [-5.12, 8.093, 19.363], [0.913, 3.806, 20.156], [-3.101, 6.64, 20.17], [-1.768, 2.857, 20.163], [-4.435, 10.426, 20.158], [-5.774, 5.696, 20.176], [-0.426, 7.583, 20.168], [-6.459, 7.64, 20.937], [-2.458, 4.801, 20.947], [-1.116, 1.02, 20.933], [-3.782, 8.584, 20.953], [-5.13, 3.853, 20.955], [0.223, 5.745, 20.939], [-4.797, 7.205, 21.336], [-0.798, 4.37, 21.327], [-7.479, 6.26, 21.326], [-2.127, 8.151, 21.339], [-3.479, 3.429, 21.338], [1.883, 5.319, 21.32], [-4.152, 5.37, 22.142], [-0.14, 2.529, 22.099], [-2.811, 10.098, 22.127], [-1.48, 6.307, 22.13], [1.177, 7.268, 22.12], [-5.484, 9.15, 22.106]]}}, {"contact_face": "(110)", "contact_strains_percent": [2.0, -4.2], "area_angstrom2": 45.6, "formula": "B32Ge45Ni40", "electron_barrier_eV": 0.49, "hole_barrier_eV": 0.16, "interface_energy_J_per_m2": 0.58, "k_mesh": [4, 4, 1], "largest_force_eV_per_angstrom": 0.08, "relaxation_settled": true, "thickest_mixed_layer_angstrom": 0.0, "contact_atoms": 72, "contact_atoms_over_3.6_angstrom_from_the_semiconductors": 44, "structure_from_the_learned_potential": {"lattice_angstrom": [[4.013, 5.676, 0.0], [-4.013, 5.676, 0.0], [-1.599, -1.277, 35.284]], "species": ["Ni", "Ni", "Ni", "Ni", "B", "B", "B", "B", "B", "B", "B", "B", "Ni", "Ni", "Ni", "Ni", "Ni", "Ni", "Ni", "Ni", "Ge", "Ge", "Ge", "Ge", "Ge", "Ge", "Ge", "Ge", "Ge", "Ge", "Ge", "Ge", "Ge", "Ge", "Ge", "Ge", "Ge", "Ge", "Ge", "Ge", "Ge", "Ge", "Ge", "Ge", "Ge", "Ge", "Ge", "Ge", "Ge", "Ge", "Ge", "Ge", "Ge", "Ge", "Ge", "Ge", "Ge", "Ge", "Ge", "Ge", "Ge", "Ge", "Ge", "Ge", "Ge", "Ni", "Ni", "Ni", "Ni", "Ni", "Ni", "Ni", "Ni", "B", "B", "B", "B", "B", "B", "B", "B", "Ni", "Ni", "Ni", "Ni", "Ni", "Ni", "Ni", "Ni", "B", "B", "B", "B", "B", "B", "B", "B", "Ni", "Ni", "Ni", "Ni", "Ni", "Ni", "Ni", "Ni", "B", "B", "B", "B", "B", "B", "B", "B", "Ni", "Ni", "Ni", "Ni"], "cartesian_positions_angstrom": [[0.955, 5.726, -14.63], [0.96, 8.605, -14.61], [-3.07, 5.736, -14.608], [0.946, 2.928, -14.601], [-1.019, 8.594, -13.822], [-1.052, 5.726, -13.79], [-1.008, 2.917, -13.778], [2.99, 5.74, -13.769], [-2.046, 7.144, -13.405], [1.998, 7.138, -13.397], [1.988, 4.342, -13.365], [-2.025, 4.337, -13.356], [0.014, 7.126, -12.84], [0.018, 10.006, -12.708], [0.004, 1.495, -12.746], [0.016, 4.344, -12.697], [2.032, 2.878, -11.999], [1.933, 8.55, -11.983], [-1.975, 5.743, -11.782], [2.043, 5.715, -11.77], [-0.02, 7.918, -10.624], [0.055, 5.226, -10.494], [0.062, 10.768, -10.453], [1.228, 1.758, -10.137], [2.712, 7.383, -10.115], [-0.001, 9.879, -8.097], [-0.001, 4.357, -8.087], [1.939, 2.837, -8.005], [-1.945, 2.841, -7.999], [-2.007, 7.095, -6.02], [2.007, 7.095, -6.02], [-4.013, 5.676, -6.02], [0.0, 5.676, -6.02], [0.0, 9.932, -4.013], [0.0, 4.257, -4.013], [-2.007, 8.514, -4.013], [-2.007, 2.838, -4.013], [-2.007, 7.095, -2.007], [2.007, 7.095, -2.007], [-4.013, 5.676, -2.007], [0.0, 5.676, -2.007], [0.0, 9.932, 0.0], [0.0, 4.257, 0.0], [-2.007, 8.514, 0.0], [-2.007, 2.838, 0.0], [-2.007, 7.095, 2.007], [2.007, 7.095, 2.007], [-4.013, 5.676, 2.007], [0.0, 5.676, 2.007], [0.0, 9.932, 4.013], [0.0, 4.257, 4.013], [-2.007, 8.514, 4.013], [-2.007, 2.838, 4.013], [-2.007, 7.095, 6.02], [2.007, 7.095, 6.02], [-4.013, 5.676, 6.02], [0.0, 5.676, 6.02], [1.955, 8.532, 7.996], [-1.946, 8.517, 8.005], [0.006, 4.179, 8.069], [-0.001, 10.047, 8.085], [1.313, 7.415, 10.07], [-1.238, 7.428, 10.075], [-0.045, 11.045, 10.45], [-0.061, 5.031, 10.388], [-2.041, 5.836, 11.635], [1.997, 5.822, 11.642], [2.047, 3.07, 11.855], [-1.943, 3.067, 11.85], [0.011, 7.316, 12.564], [0.006, 1.575, 12.545], [-0.009, 10.154, 12.607], [-0.014, 4.483, 12.614], [-1.985, 7.297, 13.194], [2.049, 7.285, 13.19], [2.02, 4.479, 13.253], [-1.989, 4.486, 13.249], [-2.976, 5.895, 13.626], [1.031, 5.903, 13.626], [1.013, 8.719, 13.622], [0.992, 3.033, 13.606], [3.058, 5.896, 14.459], [-0.951, 8.722, 14.446], [-0.952, 5.91, 14.446], [-0.955, 3.035, 14.427], [1.062, 1.639, 15.209], [1.057, 4.468, 15.202], [1.064, 7.318, 15.211], [-2.949, 4.47, 15.206], [-0.893, 1.636, 16.0], [-0.897, 4.47, 15.993], [-0.893, 7.312, 16.002], [3.116, 4.468, 15.998], [2.146, 5.888, 16.387], [-1.862, 3.054, 16.385], [-1.865, 5.89, 16.386], [2.146, 3.054, 16.387], [0.203, 5.888, 17.158], [0.205, 8.731, 17.164], [0.204, 0.212, 17.159], [0.204, 3.056, 17.162], [-1.808, 7.308, 17.954], [2.207, 4.475, 17.958], [2.206, 7.306, 17.954], [-1.807, 4.474, 17.96], [0.259, 1.631, 18.732], [0.261, 4.473, 18.728], [0.261, 7.306, 18.731], [0.258, 10.147, 18.733], [3.303, 5.891, 19.127], [-0.712, 3.047, 19.113], [-0.709, 5.892, 19.124], [-0.711, 8.726, 19.116], [1.35, 5.894, 19.913], [1.349, 8.722, 19.911], [-2.666, 5.889, 19.914], [1.352, 3.054, 19.91]]}, "structure_relaxed_in_r2scan": {"lattice_angstrom": [[4.013, 5.676, 0.0], [-4.013, 5.676, 0.0], [-1.656, -1.307, 35.282]], "species": ["Ni", "Ni", "Ni", "Ni", "B", "B", "B", "B", "B", "B", "B", "B", "Ni", "Ni", "Ni", "Ni", "Ni", "Ni", "Ni", "Ni", "Ge", "Ge", "Ge", "Ge", "Ge", "Ge", "Ge", "Ge", "Ge", "Ge", "Ge", "Ge", "Ge", "Ge", "Ge", "Ge", "Ge", "Ge", "Ge", "Ge", "Ge", "Ge", "Ge", "Ge", "Ge", "Ge", "Ge", "Ge", "Ge", "Ge", "Ge", "Ge", "Ge", "Ge", "Ge", "Ge", "Ge", "Ge", "Ge", "Ge", "Ge", "Ge", "Ge", "Ge", "Ge", "Ni", "Ni", "Ni", "Ni", "Ni", "Ni", "Ni", "Ni", "B", "B", "B", "B", "B", "B", "B", "B", "Ni", "Ni", "Ni", "Ni", "Ni", "Ni", "Ni", "Ni", "B", "B", "B", "B", "B", "B", "B", "B", "Ni", "Ni", "Ni", "Ni", "Ni", "Ni", "Ni", "Ni", "B", "B", "B", "B", "B", "B", "B", "B", "Ni", "Ni", "Ni", "Ni"], "cartesian_positions_angstrom": [[0.942, 5.748, -14.601], [0.949, 8.632, -14.593], [-3.079, 5.762, -14.578], [0.932, 2.954, -14.577], [-1.034, 8.622, -13.797], [-1.046, 5.751, -13.768], [-1.011, 2.946, -13.762], [2.986, 5.765, -13.744], [-2.048, 7.179, -13.399], [1.996, 7.168, -13.392], [1.988, 4.367, -13.335], [-2.011, 4.362, -13.342], [0.006, 7.162, -12.804], [0.012, 10.021, -12.678], [-0.005, 1.527, -12.707], [0.021, 4.368, -12.629], [2.026, 2.898, -11.95], [1.942, 8.584, -11.955], [-2.011, 5.783, -11.786], [2.026, 5.744, -11.752], [0.007, 7.922, -10.573], [0.044, 5.304, -10.424], [0.057, 10.781, -10.425], [1.215, 1.765, -10.11], [2.73, 7.396, -10.108], [0.0, 9.852, -8.094], [0.004, 4.325, -8.069], [1.949, 2.815, -8.002], [-1.952, 2.82, -7.998], [-2.007, 7.095, -6.02], [2.007, 7.095, -6.02], [-4.013, 5.676, -6.02], [0.0, 5.676, -6.02], [0.0, 9.932, -4.013], [0.0, 4.257, -4.013], [-2.007, 8.514, -4.013], [-2.007, 2.838, -4.013], [-2.007, 7.095, -2.007], [2.007, 7.095, -2.007], [-4.013, 5.676, -2.007], [0.0, 5.676, -2.007], [0.0, 9.932, 0.0], [0.0, 4.257, 0.0], [-2.007, 8.514, 0.0], [-2.007, 2.838, 0.0], [-2.007, 7.095, 2.007], [2.007, 7.095, 2.007], [-4.013, 5.676, 2.007], [0.0, 5.676, 2.007], [0.0, 9.932, 4.013], [0.0, 4.257, 4.013], [-2.007, 8.514, 4.013], [-2.007, 2.838, 4.013], [-2.007, 7.095, 6.02], [2.007, 7.095, 6.02], [-4.013, 5.676, 6.02], [0.0, 5.676, 6.02], [1.953, 8.542, 7.976], [-1.94, 8.533, 7.974], [0.008, 4.183, 8.051], [0.002, 10.053, 8.082], [1.296, 7.416, 10.053], [-1.27, 7.434, 10.049], [-0.016, 11.086, 10.437], [-0.036, 5.067, 10.352], [-2.003, 5.847, 11.652], [2.027, 5.863, 11.662], [2.074, 3.052, 11.845], [-1.95, 3.042, 11.843], [0.025, 7.305, 12.516], [0.018, 1.574, 12.541], [0.013, 10.148, 12.587], [0.003, 4.486, 12.579], [-1.975, 7.297, 13.201], [2.055, 7.287, 13.215], [2.027, 4.474, 13.233], [-1.968, 4.475, 13.233], [-2.953, 5.885, 13.618], [1.055, 5.895, 13.624], [1.03, 8.715, 13.629], [1.018, 3.038, 13.6], [3.096, 5.887, 14.46], [-0.917, 8.717, 14.434], [-0.923, 5.907, 14.43], [-0.922, 3.037, 14.416], [1.07, 1.638, 15.201], [1.059, 4.468, 15.198], [1.071, 7.308, 15.212], [-2.948, 4.471, 15.211], [-0.882, 1.636, 15.998], [-0.884, 4.469, 15.994], [-0.878, 7.313, 15.999], [3.129, 4.463, 16.004], [2.154, 5.885, 16.39], [-1.85, 3.054, 16.38], [-1.854, 5.892, 16.387], [2.158, 3.051, 16.385], [0.215, 5.883, 17.16], [0.221, 8.726, 17.162], [0.216, 0.219, 17.158], [0.216, 3.056, 17.161], [-1.844, 7.313, 17.964], [2.172, 4.468, 17.969], [2.172, 7.306, 17.965], [-1.847, 4.47, 17.972], [0.229, 1.63, 18.745], [0.228, 4.472, 18.737], [0.227, 7.304, 18.743], [0.225, 10.151, 18.744], [3.263, 5.89, 19.14], [-0.746, 3.046, 19.124], [-0.745, 5.888, 19.132], [-0.745, 8.727, 19.127], [1.315, 5.893, 19.923], [1.313, 8.724, 19.916], [-2.697, 5.892, 19.924], [1.312, 3.06, 19.926]]}}, {"contact_face": "(110)", "contact_strains_percent": [2.3, -4.5], "area_angstrom2": 91.1, "formula": "B64Ge106Ni82", "electron_barrier_eV": 0.49, "hole_barrier_eV": 0.16, "interface_energy_J_per_m2": 0.79, "rough_electron_barriers_at_the_semiconductors_upper_and_lower_faces_from_the_field_in_its_middle_eV": [0.44, 0.55], "k_mesh": [4, 2, 1], "largest_force_eV_per_angstrom": 0.118, "relaxation_settled": true, "thickest_mixed_layer_angstrom": 0.6, "contact_atoms": 146, "contact_atoms_over_3.6_angstrom_from_the_semiconductors": 90, "structure_from_the_learned_potential": {"lattice_angstrom": [[-8.027, 0.0, 0.0], [-4.013, -11.351, 0.0], [3.546, 4.76, 39.198]], "species": ["Ni", "Ni", "Ni", "Ni", "Ni", "Ni", "Ni", "Ni", "B", "B", "B", "B", "B", "B", "B", "B", "B", "B", "B", "B", "B", "B", "B", "B", "Ni", "Ni", "Ni", "Ni", "Ni", "Ni", "Ni", "Ni", "Ni", "Ni", "Ni", "Ni", "Ni", "Ni", "Ni", "Ni", "Ge", "Ge", "Ge", "Ge", "Ge", "Ge", "Ge", "Ge", "Ge", "Ni", "Ge", "Ge", "Ge", "Ge", "Ge", "Ge", "Ge", "Ge", "Ge", "Ge", "Ge", "Ge", "Ge", "Ge", "Ge", "Ge", "Ge", "Ge", "Ge", "Ge", "Ge", "Ge", "Ge", "Ge", "Ge", "Ge", "Ge", "Ge", "Ge", "Ge", "Ge", "Ge", "Ge", "Ge", "Ge", "Ge", "Ge", "Ge", "Ge", "Ge", "Ge", "Ge", "Ge", "Ge", "Ge", "Ge", "Ge", "Ge", "Ge", "Ge", "Ge", "Ge", "Ge", "Ge", "Ge", "Ge", "Ge", "Ge", "Ge", "Ge", "Ge", "Ge", "Ge", "Ge", "Ge", "Ge", "Ge", "Ge", "Ge", "Ge", "Ge", "Ge", "Ge", "Ge", "Ge", "Ge", "Ge", "Ge", "Ge", "Ge", "Ge", "Ge", "Ge", "Ge", "Ge", "Ge", "Ge", "Ge", "Ni", "Ge", "Ge", "Ge", "Ge", "Ge", "Ge", "Ge", "Ge", "Ge", "Ni", "Ni", "Ni", "Ni", "Ni", "Ni", "Ni", "Ni", "Ni", "Ni", "Ni", "Ni", "Ni", "Ni", "Ni", "Ni", "B", "B", "B", "B", "B", "B", "B", "B", "B", "B", "B", "B", "B", "B", "B", "B", "Ni", "Ni", "Ni", "Ni", "Ni", "Ni", "Ni", "Ni", "Ni", "Ni", "Ni", "Ni", "Ni", "Ni", "Ni", "Ni", "B", "B", "B", "B", "B", "B", "B", "B", "B", "B", "B", "B", "B", "B", "B", "B", "Ni", "Ni", "Ni", "Ni", "Ni", "Ni", "Ni", "Ni", "Ni", "Ni", "Ni", "Ni", "Ni", "Ni", "Ni", "Ni", "B", "B", "B", "B", "B", "B", "B", "B", "B", "B", "B", "B", "B", "B", "B", "B", "Ni", "Ni", "Ni", "Ni", "Ni", "Ni", "Ni", "Ni"], "cartesian_positions_angstrom": [[-3.997, -2.618, -16.492], [-9.028, -11.133, -16.502], [-10.024, -8.282, -16.504], [-2.988, -5.463, -16.484], [-6.498, -6.859, -16.471], [-5.486, -9.733, -16.469], [-7.494, -4.014, -16.443], [-0.466, -1.203, -16.438], [-8.299, -7.574, -15.712], [-7.29, -10.425, -15.702], [-2.247, -1.91, -15.663], [-4.778, -6.153, -15.65], [-9.27, -4.748, -15.628], [-3.76, -9.013, -15.634], [-5.773, -3.299, -15.62], [-6.776, -0.491, -15.607], [-4.415, -4.389, -15.308], [-6.905, -8.688, -15.314], [-7.913, -5.796, -15.299], [-10.454, -10.116, -15.279], [-5.433, -1.579, -15.276], [-1.88, -0.156, -15.27], [-3.402, -7.255, -15.274], [-8.885, -2.98, -15.243], [-3.679, -0.842, -14.703], [-2.644, -3.697, -14.673], [-8.707, -9.342, -14.679], [-9.691, -6.537, -14.594], [-5.173, -7.971, -14.589], [-6.172, -5.052, -14.527], [-4.184, -10.832, -14.468], [-7.182, -2.266, -14.446], [-7.394, -7.206, -13.964], [-3.864, -5.732, -13.866], [-6.514, -10.15, -13.845], [-4.798, -2.936, -13.775], [-5.827, -0.125, -13.752], [-10.905, -8.713, -13.758], [-1.511, -1.582, -13.716], [-8.461, -4.435, -13.696], [-4.734, -9.355, -12.525], [-7.734, -0.845, -12.453], [-6.597, -3.662, -12.465], [-5.579, -6.484, -12.479], [-2.461, -3.402, -12.387], [-3.828, -1.106, -12.392], [-8.984, -9.381, -12.346], [-2.79, -6.969, -12.154], [-8.397, -6.466, -12.008], [-6.795, -8.441, -11.967], [-4.004, -11.239, -10.15], [-6.122, -9.804, -10.15], [-6.03, -4.247, -10.082], [-9.893, -10.012, -10.072], [-4.022, -5.816, -10.094], [-3.921, -0.147, -10.039], [-2.151, -4.186, -9.999], [-8.104, -5.498, -9.82], [-8.032, -1.363, -8.109], [-10.001, -8.553, -8.066], [-6.03, -2.817, -8.053], [-6.018, -8.526, -8.035], [-2.019, -2.792, -8.002], [-3.999, -7.137, -8.02], [-4.015, -1.442, -7.99], [-8.028, -7.11, -7.994], [-10.033, -9.932, -6.02], [-6.02, -9.932, -6.02], [-6.02, -4.257, -6.02], [-2.007, -4.257, -6.02], [-8.027, -5.676, -6.02], [-4.013, -5.676, -6.02], [-8.027, -11.351, -6.02], [-4.013, -11.351, -6.02], [-8.027, -7.095, -4.013], [-4.013, -7.095, -4.013], [-4.013, -1.419, -4.013], [-8.027, -1.419, -4.013], [-6.02, -2.838, -4.013], [-2.007, -2.838, -4.013], [-6.02, -8.514, -4.013], [-10.033, -8.514, -4.013], [-6.02, -4.257, -2.007], [-2.007, -4.257, -2.007], [-6.02, -9.932, -2.007], [-10.033, -9.932, -2.007], [-8.027, -11.351, -2.007], [-4.013, -11.351, -2.007], [-4.013, -5.676, -2.007], [-8.027, -5.676, -2.007], [-4.013, -1.419, 0.0], [-8.027, -1.419, 0.0], [-4.013, -7.095, 0.0], [-8.027, -7.095, 0.0], [-6.02, -8.514, 0.0], [-10.033, -8.514, 0.0], [-2.007, -2.838, 0.0], [-6.02, -2.838, 0.0], [-6.02, -9.932, 2.007], [-10.033, -9.932, 2.007], [-2.007, -4.257, 2.007], [-6.02, -4.257, 2.007], [-4.013, -5.676, 2.007], [-8.027, -5.676, 2.007], [-4.013, -11.351, 2.007], [-8.027, -11.351, 2.007], [-4.013, -7.095, 4.013], [-8.027, -7.095, 4.013], [-8.027, -1.419, 4.013], [-4.013, -1.419, 4.013], [-2.007, -2.838, 4.013], [-6.02, -2.838, 4.013], [-10.033, -8.514, 4.013], [-6.02, -8.514, 4.013], [-2.007, -4.257, 6.02], [-6.02, -4.257, 6.02], [-10.033, -9.932, 6.02], [-6.02, -9.932, 6.02], [-4.013, -11.351, 6.02], [-8.027, -11.351, 6.02], [-8.027, -5.676, 6.02], [-4.013, -5.676, 6.02], [-6.02, -2.742, 7.95], [-4.057, -7.145, 8.003], [-8.06, -7.146, 8.013], [-8.019, -1.39, 8.038], [-3.973, -1.392, 8.046], [-1.989, -2.821, 8.04], [-6.035, -8.567, 8.074], [-10.052, -8.555, 8.078], [-4.209, -5.593, 9.87], [-6.138, -4.089, 9.937], [-8.008, -5.659, 9.952], [-2.169, -4.276, 10.017], [-9.88, -9.995, 10.102], [-7.891, -0.071, 10.115], [-5.847, -9.974, 10.121], [-3.867, -0.067, 10.13], [-9.011, -4.753, 11.976], [-7.264, -6.919, 12.052], [-4.861, -6.185, 12.162], [-6.919, -3.456, 12.313], [-3.065, -3.569, 12.394], [-4.023, -1.069, 12.429], [-5.333, -9.094, 12.434], [-10.138, -6.782, 12.461], [-9.344, -9.298, 12.449], [-7.979, -0.916, 12.466], [-7.378, -8.742, 13.682], [-4.892, -4.409, 13.706], [-5.936, -1.707, 13.702], [-1.213, -2.967, 13.735], [-3.884, -7.558, 13.762], [-2.244, -0.305, 13.779], [-11.012, -10.26, 13.838], [-8.378, -5.999, 13.932], [-8.613, -10.924, 14.383], [-2.595, -5.184, 14.448], [-3.571, -2.378, 14.55], [-6.096, -6.647, 14.581], [-9.625, -8.121, 14.606], [-7.087, -3.853, 14.651], [-5.143, -9.523, 14.685], [-8.094, -0.969, 14.755], [-4.348, -5.921, 15.204], [-6.931, -10.226, 15.208], [-8.9, -4.495, 15.248], [-6.327, -0.251, 15.272], [-5.353, -3.077, 15.276], [-1.865, -1.691, 15.29], [-7.879, -7.379, 15.313], [-3.37, -8.803, 15.326], [-3.997, -4.184, 15.589], [-5.008, -1.345, 15.596], [-3.011, -7.015, 15.594], [-6.534, -8.446, 15.626], [-10.016, -9.891, 15.636], [-8.508, -2.777, 15.672], [-7.493, -5.605, 15.683], [-5.528, -11.275, 15.689], [-3.288, -0.629, 16.44], [-9.304, -6.294, 16.436], [-8.294, -9.188, 16.443], [-2.272, -3.486, 16.454], [-4.786, -7.716, 16.465], [-5.759, -4.904, 16.469], [-6.764, -2.064, 16.498], [-3.77, -10.563, 16.511], [-9.547, -11.288, 17.249], [-6.049, -9.861, 17.227], [-10.552, -8.435, 17.234], [-8.04, -4.195, 17.241], [-4.524, -2.768, 17.23], [-1.024, -1.36, 17.252], [-7.051, -7.034, 17.252], [-3.526, -5.605, 17.217], [-7.82, -10.571, 18.044], [-4.307, -9.146, 18.043], [-8.828, -7.731, 18.043], [-6.304, -3.476, 18.045], [-2.804, -2.056, 18.046], [-7.311, -0.638, 18.062], [-5.305, -6.311, 18.038], [-1.802, -4.898, 18.036], [-7.482, -8.832, 18.391], [-3.963, -7.409, 18.392], [-8.485, -5.994, 18.388], [-5.964, -1.736, 18.411], [-2.462, -0.315, 18.391], [-10.983, -10.243, 18.415], [-4.962, -4.573, 18.395], [-1.456, -3.156, 18.396], [-5.749, -8.12, 19.19], [-10.264, -6.698, 19.188], [-6.752, -5.281, 19.192], [-4.238, -1.02, 19.196], [-4.747, -10.953, 19.197], [-9.257, -9.528, 19.196], [-3.237, -3.857, 19.185], [-7.754, -2.444, 19.2], [-6.497, -0.302, 20.0], [-7.003, -10.244, 19.996], [-3.486, -8.823, 19.996], [-9.01, -4.572, 19.992], [-5.494, -3.147, 19.988], [-1.983, -1.731, 19.996], [-8.007, -7.408, 19.995], [-4.492, -5.986, 19.984], [-8.78, -10.942, 20.803], [-5.277, -9.53, 20.784], [-9.785, -8.114, 20.803], [-7.286, -3.856, 20.781], [-3.766, -2.433, 20.79], [-8.286, -1.015, 20.792], [-6.282, -6.695, 20.777], [-2.764, -5.277, 20.788], [-8.441, -9.207, 21.152], [-4.937, -7.791, 21.135], [-9.445, -6.376, 21.143], [-6.944, -2.114, 21.143], [-3.422, -0.691, 21.144], [-3.928, -10.626, 21.147], [-5.944, -4.956, 21.133], [-2.422, -3.535, 21.14], [-6.714, -8.495, 21.951], [-3.196, -7.079, 21.949], [-7.718, -5.664, 21.954], [-5.201, -1.386, 21.936], [-1.697, 0.025, 21.949], [-10.213, -9.912, 21.968], [-4.202, -4.236, 21.93], [-8.725, -2.824, 21.957]]}, "structure_relaxed_in_r2scan": {"lattice_angstrom": [[-8.027, 0.0, 0.0], [-4.013, -11.351, 0.0], [3.564, 4.76, 39.208]], "species": ["Ni", "Ni", "Ni", "Ni", "Ni", "Ni", "Ni", "Ni", "B", "B", "B", "B", "B", "B", "B", "B", "B", "B", "B", "B", "B", "B", "B", "B", "Ni", "Ni", "Ni", "Ni", "Ni", "Ni", "Ni", "Ni", "Ni", "Ni", "Ni", "Ni", "Ni", "Ni", "Ni", "Ni", "Ge", "Ge", "Ge", "Ge", "Ge", "Ge", "Ge", "Ge", "Ge", "Ni", "Ge", "Ge", "Ge", "Ge", "Ge", "Ge", "Ge", "Ge", "Ge", "Ge", "Ge", "Ge", "Ge", "Ge", "Ge", "Ge", "Ge", "Ge", "Ge", "Ge", "Ge", "Ge", "Ge", "Ge", "Ge", "Ge", "Ge", "Ge", "Ge", "Ge", "Ge", "Ge", "Ge", "Ge", "Ge", "Ge", "Ge", "Ge", "Ge", "Ge", "Ge", "Ge", "Ge", "Ge", "Ge", "Ge", "Ge", "Ge", "Ge", "Ge", "Ge", "Ge", "Ge", "Ge", "Ge", "Ge", "Ge", "Ge", "Ge", "Ge", "Ge", "Ge", "Ge", "Ge", "Ge", "Ge", "Ge", "Ge", "Ge", "Ge", "Ge", "Ge", "Ge", "Ge", "Ge", "Ge", "Ge", "Ge", "Ge", "Ge", "Ge", "Ge", "Ge", "Ge", "Ge", "Ge", "Ge", "Ge", "Ni", "Ge", "Ge", "Ge", "Ge", "Ge", "Ge", "Ge", "Ge", "Ge", "Ni", "Ni", "Ni", "Ni", "Ni", "Ni", "Ni", "Ni", "Ni", "Ni", "Ni", "Ni", "Ni", "Ni", "Ni", "Ni", "B", "B", "B", "B", "B", "B", "B", "B", "B", "B", "B", "B", "B", "B", "B", "B", "Ni", "Ni", "Ni", "Ni", "Ni", "Ni", "Ni", "Ni", "Ni", "Ni", "Ni", "Ni", "Ni", "Ni", "Ni", "Ni", "B", "B", "B", "B", "B", "B", "B", "B", "B", "B", "B", "B", "B", "B", "B", "B", "Ni", "Ni", "Ni", "Ni", "Ni", "Ni", "Ni", "Ni", "Ni", "Ni", "Ni", "Ni", "Ni", "Ni", "Ni", "Ni", "B", "B", "B", "B", "B", "B", "B", "B", "B", "B", "B", "B", "B", "B", "B", "B", "Ni", "Ni", "Ni", "Ni", "Ni", "Ni", "Ni", "Ni"], "cartesian_positions_angstrom": [[-4.001, -2.609, -16.484], [-9.036, -11.126, -16.492], [-10.034, -8.293, -16.505], [-2.994, -5.454, -16.485], [-6.507, -6.863, -16.49], [-5.496, -9.729, -16.471], [-7.515, -4.003, -16.436], [-0.474, -1.209, -16.435], [-8.316, -7.581, -15.723], [-7.303, -10.426, -15.697], [-2.263, -1.907, -15.65], [-4.791, -6.149, -15.688], [-9.292, -4.756, -15.623], [-3.773, -9.004, -15.656], [-5.78, -3.297, -15.627], [-6.792, -0.484, -15.61], [-4.413, -4.391, -15.303], [-6.928, -8.692, -15.331], [-7.93, -5.82, -15.323], [-10.461, -10.104, -15.276], [-5.44, -1.566, -15.285], [-1.893, -0.15, -15.28], [-3.422, -7.254, -15.313], [-8.902, -2.987, -15.236], [-3.694, -0.83, -14.688], [-2.649, -3.694, -14.63], [-8.718, -9.349, -14.661], [-9.707, -6.547, -14.602], [-5.198, -7.972, -14.612], [-6.186, -5.07, -14.568], [-4.184, -10.804, -14.48], [-7.184, -2.268, -14.437], [-7.426, -7.237, -13.96], [-3.877, -5.764, -13.891], [-6.497, -10.125, -13.862], [-4.805, -2.918, -13.798], [-5.839, -0.103, -13.762], [-10.922, -8.652, -13.774], [-1.493, -1.552, -13.744], [-8.43, -4.475, -13.726], [-4.75, -9.32, -12.508], [-7.777, -0.782, -12.437], [-6.566, -3.714, -12.459], [-5.641, -6.496, -12.554], [-2.447, -3.28, -12.338], [-3.859, -1.139, -12.36], [-9.022, -9.274, -12.294], [-2.88, -6.936, -12.088], [-8.473, -6.468, -12.024], [-6.81, -8.418, -11.92], [-4.011, -11.217, -10.118], [-6.142, -9.81, -10.115], [-5.962, -4.322, -10.091], [-9.889, -10.022, -10.054], [-3.908, -5.802, -10.004], [-3.922, -0.154, -10.024], [-2.078, -4.16, -9.986], [-8.058, -5.528, -9.836], [-8.011, -1.373, -8.101], [-9.99, -8.565, -8.056], [-6.004, -2.839, -8.071], [-6.022, -8.518, -8.019], [-1.993, -2.786, -7.983], [-3.982, -7.162, -7.986], [-3.999, -1.454, -7.983], [-8.032, -7.109, -7.984], [-10.033, -9.932, -6.02], [-6.02, -9.932, -6.02], [-6.02, -4.257, -6.02], [-2.007, -4.257, -6.02], [-8.027, -5.676, -6.02], [-4.013, -5.676, -6.02], [-8.027, -11.351, -6.02], [-4.013, -11.351, -6.02], [-8.027, -7.095, -4.013], [-4.013, -7.095, -4.013], [-4.013, -1.419, -4.013], [-8.027, -1.419, -4.013], [-6.02, -2.838, -4.013], [-2.007, -2.838, -4.013], [-6.02, -8.514, -4.013], [-10.033, -8.514, -4.013], [-6.02, -4.257, -2.007], [-2.007, -4.257, -2.007], [-6.02, -9.932, -2.007], [-10.033, -9.932, -2.007], [-8.027, -11.351, -2.007], [-4.013, -11.351, -2.007], [-4.013, -5.676, -2.007], [-8.027, -5.676, -2.007], [-4.013, -1.419, 0.0], [-8.027, -1.419, 0.0], [-4.013, -7.095, 0.0], [-8.027, -7.095, 0.0], [-6.02, -8.514, 0.0], [-10.033, -8.514, 0.0], [-2.007, -2.838, 0.0], [-6.02, -2.838, 0.0], [-6.02, -9.932, 2.007], [-10.033, -9.932, 2.007], [-2.007, -4.257, 2.007], [-6.02, -4.257, 2.007], [-4.013, -5.676, 2.007], [-8.027, -5.676, 2.007], [-4.013, -11.351, 2.007], [-8.027, -11.351, 2.007], [-4.013, -7.095, 4.013], [-8.027, -7.095, 4.013], [-8.027, -1.419, 4.013], [-4.013, -1.419, 4.013], [-2.007, -2.838, 4.013], [-6.02, -2.838, 4.013], [-10.033, -8.514, 4.013], [-6.02, -8.514, 4.013], [-2.007, -4.257, 6.02], [-6.02, -4.257, 6.02], [-10.033, -9.932, 6.02], [-6.02, -9.932, 6.02], [-4.013, -11.351, 6.02], [-8.027, -11.351, 6.02], [-8.027, -5.676, 6.02], [-4.013, -5.676, 6.02], [-6.012, -2.748, 7.948], [-4.059, -7.144, 8.002], [-8.059, -7.149, 8.005], [-8.012, -1.397, 8.023], [-3.957, -1.404, 8.036], [-1.97, -2.831, 8.032], [-6.035, -8.567, 8.071], [-10.053, -8.55, 8.078], [-4.215, -5.575, 9.852], [-6.163, -4.088, 9.943], [-8.019, -5.677, 9.952], [-2.174, -4.282, 10.002], [-9.894, -10.019, 10.073], [-7.901, -0.082, 10.093], [-5.845, -9.978, 10.118], [-3.873, -0.072, 10.111], [-9.027, -4.724, 11.966], [-7.297, -6.971, 12.062], [-4.856, -6.224, 12.133], [-6.935, -3.378, 12.273], [-3.087, -3.519, 12.365], [-4.035, -1.127, 12.377], [-5.327, -9.027, 12.404], [-10.131, -6.763, 12.463], [-9.378, -9.171, 12.358], [-7.962, -0.948, 12.427], [-7.389, -8.765, 13.706], [-4.905, -4.454, 13.707], [-5.926, -1.712, 13.737], [-1.23, -2.955, 13.751], [-3.903, -7.565, 13.802], [-2.293, -0.343, 13.793], [-11.0, -10.248, 13.805], [-8.374, -5.962, 13.918], [-8.618, -10.933, 14.399], [-2.597, -5.164, 14.45], [-3.588, -2.396, 14.568], [-6.099, -6.654, 14.565], [-9.62, -8.125, 14.616], [-7.092, -3.829, 14.62], [-5.146, -9.538, 14.656], [-8.097, -0.957, 14.729], [-4.342, -5.926, 15.215], [-6.922, -10.229, 15.212], [-8.886, -4.479, 15.264], [-6.34, -0.244, 15.268], [-5.359, -3.091, 15.276], [-1.863, -1.69, 15.298], [-7.878, -7.369, 15.308], [-3.369, -8.821, 15.324], [-4.0, -4.198, 15.592], [-5.008, -1.342, 15.603], [-3.001, -7.019, 15.601], [-6.523, -8.447, 15.616], [-10.009, -9.891, 15.632], [-8.506, -2.766, 15.669], [-7.493, -5.593, 15.673], [-5.527, -11.282, 15.677], [-3.297, -0.63, 16.44], [-9.307, -6.29, 16.423], [-8.286, -9.193, 16.437], [-2.276, -3.487, 16.447], [-4.788, -7.717, 16.446], [-5.769, -4.901, 16.45], [-6.771, -2.06, 16.482], [-3.778, -10.568, 16.498], [-9.537, -11.279, 17.255], [-6.032, -9.844, 17.236], [-10.533, -8.426, 17.237], [-8.03, -4.179, 17.263], [-4.518, -2.759, 17.237], [-1.011, -1.343, 17.264], [-7.036, -7.014, 17.248], [-3.519, -5.604, 17.228], [-7.812, -10.564, 18.043], [-4.299, -9.138, 18.042], [-8.817, -7.724, 18.043], [-6.302, -3.474, 18.04], [-2.799, -2.048, 18.046], [-7.308, -0.632, 18.059], [-5.301, -6.311, 18.038], [-1.801, -4.895, 18.034], [-7.477, -8.826, 18.384], [-3.966, -7.411, 18.387], [-8.487, -5.994, 18.381], [-5.969, -1.737, 18.402], [-2.463, -0.31, 18.387], [-10.986, -10.242, 18.406], [-4.969, -4.578, 18.384], [-1.46, -3.155, 18.389], [-5.756, -8.122, 19.193], [-10.268, -6.711, 19.192], [-6.758, -5.294, 19.195], [-4.245, -1.028, 19.188], [-4.753, -10.952, 19.193], [-9.261, -9.531, 19.189], [-3.244, -3.864, 19.177], [-7.762, -2.452, 19.197], [-6.484, -0.29, 19.996], [-6.995, -10.23, 20.0], [-3.476, -8.821, 20.004], [-9.0, -4.569, 19.987], [-5.485, -3.136, 19.982], [-1.976, -1.713, 19.994], [-7.997, -7.398, 20.004], [-4.482, -5.976, 19.987], [-8.776, -10.939, 20.812], [-5.27, -9.525, 20.796], [-9.779, -8.115, 20.812], [-7.275, -3.854, 20.781], [-3.759, -2.433, 20.784], [-8.276, -1.006, 20.792], [-6.272, -6.693, 20.79], [-2.755, -5.276, 20.789], [-8.444, -9.212, 21.158], [-4.934, -7.792, 21.143], [-9.446, -6.381, 21.146], [-6.941, -2.112, 21.138], [-3.424, -0.689, 21.139], [-3.929, -10.628, 21.15], [-5.942, -4.957, 21.138], [-2.42, -3.538, 21.128], [-6.718, -8.5, 21.95], [-3.202, -7.087, 21.939], [-7.726, -5.673, 21.949], [-5.206, -1.406, 21.922], [-1.711, 0.025, 21.955], [-10.225, -9.924, 21.966], [-4.209, -4.252, 21.912], [-8.726, -2.833, 21.927]]}}], "notes_on_the_results": {"notes": ["the search could add or remove atoms at the chemical potentials given, as if from a reservoir, and the interface energy includes what that gained; had the two crystals been their only source, with pure elements left over, the same cells would give 1.07 J/m², or less if those elements reacted in turn"]}, "run_times": ["structure search with the learned potential PET-MAD, 8 runs (117 to 267 atoms): 826 to 1,391 s each on 16 vCPUs (AMD EPYC).", "r²SCAN relaxation in our DFT code, 3 runs (117 to 200 atoms): 90 to 245 s each on 16 vCPUs (AMD EPYC).", "r²SCAN single point in our DFT code (200 atoms): 825 s on 60 vCPUs (AMD EPYC).", "r²SCAN single point in our DFT code, 2 runs (190 to 252 atoms): 225 to 247 s each on 60 vCPUs (AMD EPYC).", "r²SCAN single point in our DFT code (117 atoms): 146 s on 16 vCPUs (AMD EPYC).", "r²SCAN relaxation in our DFT code (252 atoms): 729 s on 60 vCPUs (AMD EPYC)."]}